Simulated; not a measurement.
{"formula": "KGeON", "space_group": "Pca2_1", "property": "refractive index and optical absorption", "method": {"name": "r²SCAN by independent particles, moved to HSE06's gap, without excitons, local fields, phonons or spin–orbit coupling", "program": "dft", "known_error": "In our tests on 54 crystals with direct gaps over 1.2 eV, it missed the refractive index measured below the gap by 3% on average, while Abbe numbers were about a quarter too high, and absorption near the edge was often only half the measured."}, "notes": ["The remaining notes are on the crystal's structure and ground state.", "The gap in r²SCAN is typically 20 to 30% too narrow, by our tests."], "structure": {"cell": {"a": 5.744, "b": 8.073, "c": 5.23}, "sites": [["K", "4a", 0.0461, 0.1372, 0], ["Ge", "4a", 0.091, 0.5949, 0.0302], ["O", "4a", 0.0295, 0.8044, 0.9964], ["N", "4a", 0.127, 0.5413, 0.3748]], "relaxed_in": "r²SCAN", "starting_structure": "a calculated one from the Materials Project"}, "values": {"refractive_index_at_long_wavelengths": 1.81, "electronic_permittivity": 3.29, "refractive_index_at_589_nm": 1.84, "refractive_index_at_589_nm_by_polarisation": {"along a": 1.84, "along b": 1.84, "along c": 1.86}, "birefringence_at_long_wavelengths": 0.021, "birefringence_at_589_nm": 0.022, "abbe_number": 38, "onset_of_direct_absorption_at_1_per_μm_eV": 4.75, "onset_above_band_gap_eV": 0.27, "onset_of_direct_absorption_at_10_per_μm_eV": 5.47, "direct_absorption_at_589_nm_per_μm": 0, "efficiency_of_an_ideal_solar_cell_0.5_μm_thick_by_direct_absorption_percent": 0.0}, "ground_state": {"method": "r²SCAN", "program": "dft", "energy_above_hull_meV_per_atom": 0, "magnetic_order": "none"}, "notes_on_the_results": {"notes": ["Every transition is moved up by 0.99 eV, which makes the least direct gap 4.48 eV, as in HSE06. That is also its band gap, to within 0.02 eV.", "The transition across r²SCAN's least direct gap, at Γ, is weak: its Kane energy 2|p|²/m is 0.45 eV, as a mean over polarisations (0.00 along a, 0.00 along b and 1.4 along c). The first transition at that point whose mean Kane energy is 1 eV or more lies 0.55 eV higher.", "Some polarisation reaches 1 per μm at 4.59 eV, and at 5.35 eV all of them do, a spread of 0.76 eV. By axis, it is first reached at 4.64 eV along a, 5.35 eV along b and 4.59 eV along c.", "Up to 11 eV, the mean ε₂, smoothed, has peaks of 3.8 at 7.5 eV, 4.0 at 9.2 eV and 4.0 at 10.2 eV.", "The onsets share the error of HSE06's gap. In our tests on crystals other than halides to which it gave 4 to 6 eV, HSE06 missed 14 measured band gaps by 0.4 eV on average, nearly always too narrow, and 28 edges of absorption by as much, either way."]}, "run_times": {"this_property": ["HSE06 single point with band energies (16 atoms, 24 k-points, bands at 4 k-points): 20 s on 16 vCPUs (Intel Xeon).", "r²SCAN single point with independent-particle optics, 2 runs (16 atoms, 72 k-points): 19 s (1 k-point for the optics, 27 empty bands) and 6.9 min (51 empty bands) on 4 vCPUs (AMD EPYC).", "Together these used 34 vCPU-minutes."]}}